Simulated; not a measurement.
{"formula": "CeTa2VO8", "space_group": "C2/m", "property": "band gap", "method": {"name": "HSE06, without phonons or spin–orbit coupling", "program": "dft", "known_error": "In our tests on 44 magnetic insulators of 3d metals, HSE06 missed the measured gap, mostly an edge of absorption, by 0.7 eV on average, and was usually too wide."}, "notes": ["The least direct gap is taken within one spin.", "HSE06 can hold up moments and open a false gap in a compound that is really a metal, as many with one d electron or a mixed valence are.", "Spin–orbit coupling, which is left out, splits a partly filled f shell, and may change this gap markedly.", "Coordinates of k are in the reciprocal axes of the conventional cell.", "The remaining notes are on the crystal's structure and ground state.", "r²SCAN+U can choose the wrong magnetic order, or give one to a crystal that really has none."], "caution": "The crystal's structure or ground state is in some doubt; see the notes after the results.", "structure": {"cell": {"a": 7.128, "b": 6.671, "c": 6.456, "beta": 91.4}, "sites": [["Ce", "2a", 0, 0, 0], ["Ta", "4i", 0.4772, 0, 0.7375], ["V", "2c", 0, 0, 0.5], ["O", "4i", 0.3124, 0, 0.5007], ["O", "4i", 0.3291, 0, 0.9855], ["O", "8j", 0.0094, 0.2106, 0.7176]], "relaxed_in": "r²SCAN+U (U = 1 eV on Ce and 1 eV on V)", "starting_structure": "a calculated one from the Alexandria database"}, "values": {"band_gap_eV": 1.41, "gap_type": "indirect", "valence_top_at": "zone-boundary point k = (0.5, 0.5, −0.5)", "conduction_bottom_at": "zone-boundary point k = (1, 0, 0)", "least_direct_gap_eV": 1.46, "least_direct_gap_at": "zone-boundary point k = (1, 0, 0)", "band_gap_with_spin_orbit_eV": null, "sizes_of_the_largest_moments_within_atomic_spheres_μB": {"V": 1.54, "Ce": 0.93}}, "ground_state": {"method": "r²SCAN+U", "program": "dft", "energy_above_hull_meV_per_atom": 145, "band_gap_eV": 0.08, "band_gap_with_spin_orbit_eV": 0.07, "magnetic_order": "ferromagnetic", "kind_of_order_is_decided_in_this_method": false}, "notes_on_the_results": {"notes": ["Both edges belong to the majority spin.", "HSE06 was started in more than one way, since it can stay in whichever state of an open shell it begins with.", "The run that is given began from a filling of the orbitals that a search in PBEsol+U had found, with a U on the d or f orbitals in its semilocal first stage alone.", "It ends 13 meV per atom below the state that HSE06 reaches from r²SCAN+U's moments alone, on the same structure.", "HSE06 with spin–orbit coupling isn't set up here for magnets. The change that the coupling makes in r²SCAN+U would leave a gap of 1.41 eV, but what it does to this partly filled shell there needn't hold in HSE06.", "The remaining notes are on the crystal's structure and ground state.", "The magnetic order is undecided, since the lowest states are too close to rank with confidence."]}, "run_times": {"this_property": ["HSE06 single point with band energies, 3 runs (12 atoms, 45 k-points, spin-polarised): from 5.3 min (bands at 6 k-points) to 7.7 min (bands at 5 k-points) on 16 vCPUs (Intel Xeon), summing to 19 min.", "PBEsol+U single point (12 atoms, 18 k-points, spin-polarised): 73 s on 4 vCPUs (Intel Xeon).", "PBEsol+U single point (12 atoms, 18 k-points, spin-polarised): 6 s on 16 vCPUs (Intel Xeon).", "PBEsol+U search for the lowest filling of the orbitals (12 atoms, 18 k-points, spin-polarised, light settings): 1.7 min on 4 vCPUs (Intel Xeon).", "Together these used 5.4 vCPU-hours."]}}